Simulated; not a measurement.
{"formula": "Ba2ScAlS5", "space_group": "Cmc2_1", "property": "relaxed structure and formation energy", "method": {"name": "r²SCAN+rVV10", "program": "dft", "known_error": "On compounds with a large volume per atom in our tests, it missed measured formation enthalpies by 0.06 eV per atom and volumes by 1.7% on average. Its competing phases and elements may have used one too. Put on one zero, their energies agreed within 0.13 meV per atom in nine of ten, but about one magnetic run in fifty ended in another state."}, "notes": ["A learned potential took the relaxation's first steps, and DFT finished it. No distortion of lower symmetry was looked for, except any that an order of spins or orbitals brings, so the crystal may be unstable against one.", "The hull is built from a list of measured and predicted phases of these elements, in the same method. Most of those were relaxed by a learned potential and then loosely by DFT, which in a few left the potential's cell as it was.", "In our tests the cohesive energies of 22 transition metals missed by 0.4 eV per atom on average, and a compound carries its elements' errors in proportion.", "A label such as Ba1 counts that element's sites, in the structure's order.", "The formation energy is relative to bcc Ba, hcp Sc (ferromagnetic in r²SCAN+rVV10, unlike the real metal; the moments lower that metal by about 40 meV per Sc atom), fcc Al and orthorhombic S₈.", "Our list of phases has no other structure of this formula, so none was compared.", "The gap in r²SCAN+rVV10 is typically 20 to 30% too narrow, by our tests."], "values": {"formation_energy_eV_per_atom": -2.131, "energy_above_hull_meV_per_atom": 21, "cohesive_energy_eV_per_atom": 5.22, "band_gap_eV": 2.25, "gap_is_direct": false, "least_direct_gap_eV": 2.37, "density_g_per_cm3": 3.77, "volume_Å3_per_atom": 24.83, "magnetic_order": "none", "dimensions_of_bonding": 3, "is_polar": true, "nearest_neighbours_Å": {"Al–S": 2.2, "Sc–S": 2.45, "Ba–S": 3.09}, "neighbours": {"Ba1": "8 S at 3.09 to 3.60 Å", "Ba2": "8 S (7 at 3.10 to 3.36 and 1 at 3.94 Å) and 2 Ba at 3.94 Å [1 more S at 4.23 Å]", "Sc": "6 S at 2.45 to 2.81 Å [ScS₆ octahedron, uneven bonds, angles 82 to 100°]", "Al": "4 S (1 at 2.20, 1 at 2.29 and 2 at 2.33 Å) [AlS₄ tetrahedron, angles 103 to 115°]", "S1": "2 Al at 2.33 Å (115° apart), 1 Sc at 2.81 Å and 2 Ba at 3.60 and 3.94 Å", "S2": "2 Sc at 2.57 Å (100° apart) and 3 Ba (1 at 3.15 and 2 at 3.16 Å)", "S3": "1 Al at 2.29 Å, 2 Sc at 2.70 Å and 3 Ba (1 at 3.36 and 2 at 3.41 Å)", "S4": "1 Sc at 2.45 Å and 4 Ba (2 at 3.09 and 2 at 3.11 Å)", "S5": "1 Al at 2.20 Å and 4 Ba (2 at 3.10 and 2 at 3.15 Å)"}, "shortest_distances_of_other_pairs_Å": {"Sc–Al": 3.46, "Ba–Al": 3.87, "Sc–Sc": 3.94, "Al–Al": 3.94, "Ba–Sc": 3.99}, "lowest_mixture_of_other_formulas": [{"formula": "Ba2Al2S5", "space_group": "C2/c", "share_of_atoms": 0.5, "formation_energy_eV_per_atom": -1.918, "structure_is_by_analogy": true}, {"formula": "Ba3Sc2S6", "space_group": "R-3c", "share_of_atoms": 0.306, "formation_energy_eV_per_atom": -2.413, "structure_is_from": "our own calculations"}, {"formula": "BaSc2S4", "space_group": "Pnma", "share_of_atoms": 0.194, "formation_energy_eV_per_atom": -2.345, "structure_is_by_analogy": true}], "energy_above_that_mixture_meV_per_atom": 21}, "structure": {"cell": {"a": 3.941, "b": 17.802, "c": 12.74}, "sites": [["Ba", "4a", 0, 0.119, 0], ["Ba", "4a", 0, 0.1318, 0.3665], ["Sc", "4a", 0, 0.2084, 0.6605], ["Al", "4a", 0, 0.438, 0.2506], ["S", "4a", 0, 0.0507, 0.654], ["S", "4a", 0, 0.2945, 0.0309], ["S", "4a", 0, 0.3148, 0.3021], ["S", "4a", 0, 0.3452, 0.6802], ["S", "4a", 0, 0.4995, 0.4004]], "relaxed_in": "r²SCAN+rVV10", "before_relaxation": {"source": "a calculated one from the Alexandria database", "space_group": "Cmc2_1", "cell": {"a": 3.976, "b": 18.12, "c": 12.867}, "sites": [["Ba", "4a", 0, 0.1207, 0], ["Ba", "4a", 0, 0.1299, 0.367], ["Sc", "4a", 0, 0.2089, 0.6602], ["Al", "4a", 0, 0.4348, 0.2508], ["S", "4a", 0, 0.054, 0.6547], ["S", "4a", 0, 0.2947, 0.0312], ["S", "4a", 0, 0.3134, 0.3016], ["S", "4a", 0, 0.3441, 0.6804], ["S", "4a", 0, 0.4973, 0.3988]]}}, "notes_on_the_results": {"notes": ["Through its 8 S, Ba1 shares faces with 3 Ba, edges with 3 Ba, 3 Sc and 2 Al, and corners with 4 Ba, 3 Sc and 2 Al. Through its 8 S, Ba2 shares faces with 3 Ba and 1 Sc, edges with 3 Ba and 2 Sc, and corners with 4 Ba, 2 Sc and 5 Al. Through its 6 S, Sc shares a face with 1 Ba, edges with 5 Ba, 2 Sc and 2 Al, and corners with 5 Ba. Through its 4 S, Al shares edges with 2 Ba and 2 Sc, and corners with 7 Ba and 2 Al (Al–S–Al 115°).", "No moments survive from a start with parallel spins.", "The band gap is indirect, from Γ to the zone-boundary point k = (0, 1, 0). The least direct gap lies at a point near k = (0, 0.67, 0). Here k is in the reciprocal axes of the conventional cell."]}, "run_times": {"relaxation_and_ground_state": ["The learned potential PET-MAD, first guess at the structure, which DFT may not use (18 atoms): 13 s on 4 vCPUs (AMD EPYC).", "r²SCAN+rVV10 single point (18 atoms, 20 k-points, spin-polarised): 32 s on 4 vCPUs (AMD EPYC).", "r²SCAN+rVV10 single point (18 atoms, 120 k-points): 13 s on 16 vCPUs (AMD EPYC).", "r²SCAN+rVV10 relaxation (18 atoms, 20 k-points, 8 steps): 12 s on 16 vCPUs (AMD EPYC).", "r²SCAN+rVV10 single point with band energies, 2 runs (18 atoms, 24 k-points): 9 s (bands at 16 k-points) and 13 s (bands at 48 k-points) on 16 vCPUs (AMD EPYC).", "Together these used 16 vCPU-minutes."]}}